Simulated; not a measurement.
{"formula": "C15H16Cl4S2Sn", "space_group": "C2/c", "property": "orbital make-up of the electronic states", "method": {"name": "r²SCAN+rVV10, with Löwdin's projections of the states", "program": "our DFT code", "known_error": "In our tests on 61 crystals, our DFT code and VASP agreed within 0.05 eV on a centre and 1 point on a share nine times in ten, but another choice of orbitals often changes a share by 10 to 60% of itself, and typically moves a centre by 0.1 eV, or by 0.3 for an early metal's d and 0.7 for a metal's p."}, "notes": ["Our DFT code projects the states on free atoms' orbitals, made orthogonal by Löwdin's method, and our own script averages over energy, so counts and shares are approximate.", "A shell's centre is the mean energy of the middle 80% of its filled states, over all its element's atoms, and its marks are the means around their 10% and 90% points. Its count includes its share of the bonds, so a formally empty shell has one too.", "Energies are from the valence-band top, and states are counted down to −12 eV, or −17 for Sn 5s, Sn 5p, C 2p, S 3p and Cl 3p. A shell may have gaps between its marks, so its centre is a mean and needn't be a level. Weight in a distant band can pull a mark far out, and the centre too.", "The shares of the highest filled and the lowest empty state are means over any states that are degenerate with them. Those within 0.3 eV can differ, since a flatter band nearby can outweigh that state.", "The rest of the states lies in shells that aren't named, such as most elements' outer s, or in no orbital, as between the atoms.", "These states are calculated without spin–orbit coupling, which would split Sn 5p."], "caution": "The crystal's structure or ground state is in some doubt; see the notes after the results.", "values": {"filled_shells": {"Sn 5s": {"electrons_per_atom": 1.1, "centre_eV": -8.45, "lower_mark_eV": -15.4, "upper_mark_eV": -5.2}, "Sn 5p": {"electrons_per_atom": 1.8, "centre_eV": null, "lower_mark_eV": null, "upper_mark_eV": -2.8}, "C 2p": {"electrons_per_atom": 3.1, "centre_eV": null, "lower_mark_eV": null, "upper_mark_eV": -1.2}, "H 1s": {"electrons_per_atom": 0.7, "centre_eV": -5.6, "lower_mark_eV": -9.8, "upper_mark_eV": -2.9}, "S 3p": {"electrons_per_atom": 4.0, "centre_eV": null, "lower_mark_eV": null, "upper_mark_eV": -1.0}, "Cl 3p": {"electrons_per_atom": 5.5, "centre_eV": -2.28, "lower_mark_eV": -4.4, "upper_mark_eV": -1.5}}, "shares_within_0.3_eV_of_the_valence_band_top_percent": {"C 2p": 60, "S 3p": 31, "Cl 3p": 5, "Sn 5p": 2, "H 1s": 1, "the rest": 2}, "shares_within_0.3_eV_of_the_conduction_band_bottom_percent": {"Sn 5s": 36, "Cl 3p": 29, "S 3p": 14, "C 2p": 13, "Sn 5p": 1, "H 1s": 1, "the rest": 6}, "shares_of_the_highest_filled_state_percent": {"C 2p": 60, "S 3p": 32, "Cl 3p": 3, "Sn 5p": 2, "H 1s": 1, "the rest": 2}, "shares_of_the_lowest_empty_state_percent": {"Sn 5s": 35, "Cl 3p": 28, "C 2p": 16, "S 3p": 12, "Sn 5p": 2, "H 1s": 1, "the rest": 6}}, "structure": {"cell": {"a": 7.747, "b": 13.724, "c": 17.441, "beta": 92.92}, "sites": [["Sn", "4e", 0, 0.0418, 0.25], ["C", "4e", 0, 0.3422, 0.25], ["C", "8f", -0.0006, 0.385, 0.0221], ["C", "8f", 0.0387, 0.3397, 0.9539], ["C", "8f", 0.0912, 0.3181, 0.6014], ["C", "8f", 0.1466, 0.283, 0.288], ["C", "8f", 0.1711, 0.4089, 0.4645], ["C", "8f", 0.1973, 0.1147, 0.4819], ["C", "8f", 0.2383, 0.1601, 0.4136], ["H", "8f", 0.057, 0.3899, 0.208], ["H", "8f", 0.0585, 0.2845, 0.6548], ["H", "8f", 0.0639, 0.0985, 0.4932], ["H", "8f", 0.1021, 0.4037, 0.0641], ["H", "8f", 0.1716, 0.3223, 0.9425], ["H", "8f", 0.2023, 0.4466, 0.4124], ["H", "8f", 0.224, 0.2461, 0.2462], ["H", "8f", 0.2319, 0.3296, 0.3236], ["S", "8f", 0.0604, 0.1916, 0.3512], ["Cl", "8f", 0.0711, 0.0759, 0.8489], ["Cl", "8f", 0.2053, 0.4401, 0.7854]], "relaxed_in": "r²SCAN+rVV10", "starting_structure": "a measured one from the Crystallography Open Database"}, "ground_state": {"method": "r²SCAN+rVV10", "program": "our DFT code", "energy_above_hull_meV_per_atom": 102, "magnetic_order": "none"}, "notes_on_the_results": {"notes": ["Part of Sn 5p lies far down, among the s bands, which pull its lower mark down to −14.9 eV, and can pull its centre too, which comes out at −7.04 eV, so neither is given as a value.", "Part of C 2p lies far down, among the s bands, which pull its lower mark down to −11.2 eV, and can pull its centre too, which comes out at −5.15 eV, so neither is given as a value.", "Part of S 3p lies far down, among the s bands, which pull its lower mark down to −9.0 eV, and can pull its centre too, which comes out at −3.89 eV, so neither is given as a value.", "The remaining notes are on the crystal's structure and ground state.", "In our tests on crystals of molecules, so narrow a gap in r²SCAN+rVV10 was typically 25 to 40% narrower than HSE06's, which may itself be too narrow."]}, "run_times": {"this_property": ["Our DFT code, r²SCAN+rVV10 single point with density of states (76 atoms, 48 k-points, 324-point k-mesh for the density of states): 2.7 min on 16 vCPUs (AMD EPYC)."]}}